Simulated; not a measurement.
{"formula": "LaMg", "space_group": "Pm-3m", "property": "relaxed structure and ground state", "method": {"name": "revPBE+D3", "program": "dft", "in_general": "The crystal is relaxed with density functional theory in a plane-wave PAW code, using revPBE+D3, with spin. That is revPBE, a GGA functional, with the D3(BJ) correction for dispersion forces. DFT starts from a learned potential's guess (PET-MAD or PET-OMat) where that lies near the starting structure, and from the starting structure too where the guess goes far. A few collinear magnetic orders are tried wherever a moment survives, and the relaxation keeps the starting symmetry unless such an order lowers it. All this is at 0 K, for perfectly ordered crystals, without zero-point energy, spin–orbit coupling or a Hubbard U."}, "structure": {"cell": {"a": 3.883}, "sites": [["La", "1a", 0, 0, 0], ["Mg", "1b", 0.5, 0.5, 0.5]], "relaxed_in": "revPBE+D3", "starting_structure": "a measured one from the Crystallography Open Database", "before_relaxation": {"space_group": "Pm-3m", "cell": {"a": 3.97}, "sites": [["La", "1a", 0, 0, 0], ["Mg", "1b", 0.5, 0.5, 0.5]]}}, "values": {"volume_Å3_per_atom": 29.28, "density_g_per_cm3": 4.63, "formation_energy_eV_per_atom": -0.088, "band_gap_eV": 0.0, "magnetic_order": "none"}, "measured": ["Measured at an unlisted temperature: a = 3.970 Å (Iandelli and Palenzona, Journal of the Less-Common Metals 9, 1, 1965; COD 1523871). The relaxed volume is 6.4% smaller."], "notes_on_the_results": {"notes": ["Relaxed LaMg: space group Pm-3m, 2 atoms in the primitive cell, 29.28 Å³ per atom, 4.63 g/cm³", "Neighbours: La has 8 Mg at 3.36 Å and 6 La at 3.88 Å. Mg has 8 La at 3.36 Å [cube]. The shortest Mg–Mg distance is 3.88 Å.", "Formation energy: −0.088 eV per atom, from double hcp La (space group P6_3/mmc) and hcp Mg (space group P6_3/mmc).", "Magnetism: no moments. No lower state came from starting with parallel or opposed spins.", "Band gap (revPBE+D3): none, so it is a metal. The density of states at the Fermi level, averaged over about 0.1 eV, is 1.02 per eV per atom."]}, "run_times": {"this_calculation": ["revPBE+D3 single point, 9 runs: from 3 s (2 atoms, 128 k-points, spin-polarised) to 6 s (4 atoms, 512 k-points, spin-polarised, light settings) on 4 vCPUs, summing to 38 s.", "revPBE+D3 relaxation, 2 runs (2 atoms): 5 s (1,458 k-points, 5 steps) and 5 s (3,456 k-points, 4 steps) on 4 vCPUs.", "revPBE+D3 single point with band energies (2 atoms, 686 k-points, bands at 140 k-points): 4 s on 4 vCPUs (Intel Xeon).", "s-dftd3, D3 dispersion energies at several volumes (2 atoms): 2 s on 4 vCPUs (AMD EPYC).", "Together these used 3.6 vCPU-minutes."]}}